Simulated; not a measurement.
{"formula": "Mn5Si3O12", "space_group": "C2/c", "property": "the elastic constants, and the bulk, shear and Young's moduli", "method": {"name": "small strains, starting from the crystal as relaxed in r²SCAN", "program": "our DFT code", "run_in": "r²SCAN", "as_run": ["Our DFT code strained the relaxed crystal, in r²SCAN."], "by_quantity": ["elastic constant C₁₁, elastic constant C₁₂, elastic constant C₁₃, elastic constant C₃₃, elastic constant C₄₄, elastic constant C₆₆: r²SCAN; in the listed cell's axes, as a mean over any domains of the calculated C2/c structure"], "in_general": "The cell is strained slightly along each independent direction, its atoms are relaxed, and the elastic constants are read from the stresses, in the ground state's own method and magnetic order. The moduli are Hill's means for a dense polycrystal at 0 K. They say how a perfect crystal gives at first, and nothing of when it yields or breaks. Our DFT code, VASP or ABINIT gives the forces and stresses, and our own scripts fit the constants to them. Outside our DFT code they also relax the atoms, and they correct VASP's stress for its cutoff."}, "notes": ["Our DFT code strained the relaxed crystal, in r²SCAN."], "structure": {"cell": {"a": 11.894, "b": 16.569, "c": 10.251, "beta": 125.19}, "sites": [["Mn", "4a", 0, 0, 0], ["Mn", "4b", 0, 0.5, 0], ["Mn", "4c", 0.25, 0.25, 0], ["Mn", "4d", 0.25, 0.25, 0.5], ["Mn", "4e", 0, 0.1231, 0.25], ["Mn", "4e", 0, 0.6271, 0.25], ["Mn", "8f", 0.0637, 0.3097, 0.1266], ["Mn", "8f", 0.1932, 0.0604, 0.8684], ["Si", "8f", 0.0697, 0.189, 0.6296], ["Si", "8f", 0.1878, 0.4335, 0.3857], ["Si", "8f", 0.2455, 0.1229, 0.2375], ["O", "8f", 0.0163, 0.0966, 0.6218], ["O", "8f", 0.0381, 0.2609, 0.9101], ["O", "8f", 0.0956, 0.4019, 0.6179], ["O", "8f", 0.1006, 0.2036, 0.4947], ["O", "8f", 0.1075, 0.4943, 0.9146], ["O", "8f", 0.1333, 0.3424, 0.3912], ["O", "8f", 0.1401, 0.0473, 0.1949], ["O", "8f", 0.1532, 0.0457, 0.4678], ["O", "8f", 0.1545, 0.4313, 0.2073], ["O", "8f", 0.1714, 0.1944, 0.2713], ["O", "8f", 0.2072, 0.192, 0.8151], ["O", "8f", 0.2338, 0.3546, 0.9037]], "relaxed_in": "r²SCAN", "starting_structure": "a measured one from the Crystallography Open Database"}, "values": {"bulk_modulus_in_GPa": 153, "shear_modulus_in_GPa": 57, "Young's_modulus_in_GPa": 151}, "notes_on_the_results": {"notes": ["Elastic constants in GPa (atoms relaxed under strains of about 1%, x along a and y in the plane of a and b, averaged over magnetic domains): C₁₁ = 220, C₁₂ = 112, C₁₃ = 108, C₂₂ = 241, C₂₃ = 125, C₃₃ = 233, C₄₄ = 58.0, C₅₅ = 51.9, C₆₆ = 57.4, C₁₅ = 3.9, C₂₅ = −1.3, C₃₅ = −3.4, C₄₆ = −2.2.", "A polycrystal, by Hill's mean: bulk modulus 153 GPa, shear modulus 56.6 GPa, Young's modulus 151 GPa, Poisson's ratio 0.34."]}, "run_times": {"this_calculation": ["Our DFT code, r²SCAN relaxation in a fixed cell for the elastic constants, 13 runs (80 atoms, 4×4×4 k-mesh, spin-polarised): from 5.6 min (4 steps) to 29 min (7 steps) on 16 vCPUs, summing to 2.8 h.", "Our DFT code, r²SCAN single point for the elastic constants (80 atoms, 4×4×4 k-mesh, spin-polarised): 2.1 min on 16 vCPUs (AMD EPYC).", "Together these used 45 vCPU-hours."]}}